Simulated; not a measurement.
{"formula": "La3Pt4Zn7", "space_group": "C2/m", "property": "optical response and colour of a metal", "method": {"name": "r²SCAN", "program": "dft", "known_error": "In our tests on 21 metals, its reflectance near 633 nm missed the measured one by 4 percentage points in the median, but by 19 to 28 in copper, TiN and AuAl₂, and in an earlier test by 38 in VN."}, "notes": ["The spectrum is that of independent particles, without local fields or spin–orbit coupling. The free electrons' damping isn't calculated, but taken as 0.1 eV. The transitions between bands are smeared by 0.1 eV, and their lifetimes, which would smooth peaks and dips, are left out.", "A reflectance is a flat surface's at normal incidence, and the colour is that of its mirror reflection in daylight. They and ε are means over polarisations. The film is free-standing and has that mean ε, and the sunlight is AM1.5G. The sphere is far smaller than the wavelength, and a value for a range is a mean over photon energy.", "r²SCAN misplaces the f levels of La, so the transitions from or to them are unreliable.", "The lowest plasmon is taken as the first energy at which ε₁ rises through zero with an ε₂ under 2, or under 5 if that zero is sharp. The strongest peak of energy loss can lie far higher. Over 8 eV ε₁ often grazes zero, so the plasmon can be many eV wide, and another zero could have counted. Its energy hasn't been tested against measurement."], "values": {"unscreened_plasma_energy_of_free_electrons_eV": 3.52, "least_unscreened_plasma_energy_over_polarisations_eV": 2.73, "polarisation_of_plasmon_and_onset": "in the direction in which the crystal conducts best", "lowest_plasmon_eV": 12.92, "interband_onset_eV": null, "reflectance_percent": {"450 nm": 47, "550 nm": 60, "633 nm": 63, "650 nm": 64}, "permittivity_at_633_nm": {"ε1": -8.7, "ε2": 18}, "interband_ε2": {"0.5 eV": 100, "0.75 eV": 58, "1 eV": 41, "1.25 eV": 31, "1.5 eV": 25, "2 eV": 18, "3 eV": 11, "5 eV": 6.6}, "plasmonic_quality_−ε1/ε2_at_633_nm": 0.47, "colour_CIELAB": {"L*": 82, "a*": 0, "b*": 11, "C*": 11}, "sunlight_absorbed_by_an_opaque_piece_percent": 36, "daylight_through_a_10_nm_film_percent": 29, "width_of_hyperbolic_range_eV": 0.0, "absorption_of_a_small_sphere_in_water_um2_per_um3": {"400 to 700 nm": 20, "700 to 1350 nm": 4.7}, "mean_interband_ε2_from_800_to_2500_nm": 46}, "structure": {"cell": {"a": 15.722, "b": 4.378, "c": 9.384, "beta": 123.89}, "sites": [["La", "2a", 0, 0, 0], ["La", "4i", 0.2992, 0, 0.2945], ["Pt", "4i", 0.1148, 0, 0.8307], ["Pt", "4i", 0.3403, 0, 0.7156], ["Zn", "2c", 0, 0, 0.5], ["Zn", "4i", 0.1406, 0, 0.4189], ["Zn", "4i", 0.3267, 0, 0.9844], ["Zn", "4i", 0.4967, 0, 0.696]], "relaxed_in": "r²SCAN", "starting_structure": "a calculated one from the Alexandria database"}, "ground_state": {"method": "r²SCAN", "program": "dft", "energy_above_hull_meV_per_atom": 23, "magnetic_order": "none"}, "notes_on_the_results": {"notes": ["The free electrons' plasma energy is 3.52 eV (4.5 along b, 3.1 at 6° from a and 2.7 nearly perpendicular to the ab plane). The plasmon is given for light polarised in the direction in which the crystal conducts best. With the transitions between bands, the lowest plasmon lies at 12.92 eV, where that polarisation's ε₁ rises through zero and ε₂, with the free electrons' part, is 1.0.", "For light polarised in the direction in which the crystal conducts best, the ε₂ of the transitions between bands is already over 1 at 0.3 eV, the lowest energy that is looked at, so no onset is given. A clear window, in which it stays under 1 just above the plasmon, is looked for only where the plasmon lies under 5 eV.", "At 633 nm, depending on the polarisation, the reflectance runs from 62 to 64%, a contrast of 2 points.", "The absorption of a small sphere of it in water has no strong, clear peak between 0.5 and 5 eV, but rises to 76 μm² per μm³ by 5 eV. The sphere's plasmon needs ε₁ near −3.5 and a small ε₂.", "From 2.86 eV to 3.09 eV, ε₁ is negative for one polarisation and positive for another. But to count as hyperbolic it has to be larger in size than ε₂ in both, and no such range is 0.05 eV wide. Within that stretch it comes nearest at 2.96 eV, where ε is −2.1 + 11i at 51° from a and 0.73 + 12i at 17° from c."]}, "run_times": {"this_property": ["r²SCAN single point with independent-particle optics (14 atoms, 240 k-points, 231 bands, k·p interpolation between the k-points): 80 s on 16 vCPUs (AMD EPYC)."]}}